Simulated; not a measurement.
{"formula": "Al3BC3", "space_group": "P6_3cm", "property": "point defect", "of": {"defect": "Mg on Al's site", "site": ["Al", "6c", 0.3474, 0, 0.8894]}, "method": {"name": "r²SCAN supercell at one k-point, searched from several starting structures in PBEsol, corrected for its size, and set against HSE06's band edges", "program": "VASP 6.6.1, with our DFT code for the band edges and the permittivity, and pydefect 0.10.1 for the correction", "known_error": "Twenty-four acceptors' levels were 0.26 eV from measured ones on average, and mostly too deep; formation energies were 0.5 eV off for Schottky and Frenkel pairs, nearly all in halides, and a like calculation of neutral oxygen vacancies was 0.8 eV off."}, "notes": ["The remaining notes are on the crystal's structure and ground state.", "The gap in r²SCAN is typically 20 to 30% too narrow, by our tests."], "caution": "Some of these results are doubtful; see the notes after them.", "values": {"host_band_gap_eV": 2.58, "stable_charges": [0, -1], "further_charges_may_be_stable": true, "transition_levels": [{"charges": "0/-1", "above_valence_band_eV": null, "below_conduction_band_eV": null}], "formation_energy_with_fermi_level_at_valence_band_top_eV": {"0": null, "-1": 2.32}, "formation_energy_with_fermi_level_in_mid_gap_eV": 1.03, "growth_for_these_energies": {"favours_the_defect": "most", "chemical_potentials_from_elements_at_0_K_eV": {"Mg": -0.38, "Al": -0.39}, "in_equilibrium_with": ["elemental C", "solid Al₄C₃ from the Materials Project", "solid MgB₂C₂ from the Materials Project"]}}, "structure": {"cell": {"a": 5.901, "c": 15.854}, "sites": [["Al", "2a", 0, 0, 0], ["Al", "4b", "1/3", "2/3", 0.0288], ["Al", "6c", 0.3201, 0, 0.1442], ["Al", "6c", 0.3474, 0, 0.8894], ["B", "2a", 0, 0, 0.2767], ["B", "4b", "1/3", "2/3", 0.2608], ["C", "2a", 0, 0, 0.186], ["C", "2a", 0, 0, 0.3665], ["C", "4b", "1/3", "2/3", 0.1702], ["C", "4b", "1/3", "2/3", 0.3512], ["C", "6c", 0.3331, 0, 0.0169]], "relaxed_in": "r²SCAN", "starting_structure": "a calculated one from the Alexandria database"}, "ground_state": {"method": "r²SCAN", "program": "our DFT code", "energy_above_hull_meV_per_atom": 0, "magnetic_order": "none"}, "notes_on_the_results": {"notes": ["Charges from +1 to −1 were calculated, in a supercell of 126 atoms whose images lie 10.2 Å apart. There, at one mean-value k-point, away from Γ, VASP relaxed nine defect structures with PBEsol, and then, with r²SCAN, the best at each charge that the defect held. A relaxation stops, often at its first step in the second functional, once it is predicted to gain under 4 meV more in the first or 8 meV in the second, and that gain is counted. One that runs out of steps may have up to 50 meV left. The size correction (after Kumagai and Oba) uses a static permittivity of 8.8 to 16.7 by axis. Of three sites it is on the one that is lowest at a charge of −1, by 0.56 and 0.66 eV in PBEsol. Its other charges were started only there, and on another site its levels may differ. Of the four sites that Al has, only three were calculated.", "Aligned by the mean electrostatic potential, HSE06's valence-band top lies 0.43 eV below r²SCAN's, and its conduction-band bottom 0.04 eV above r²SCAN's, whose gap is 2.10 eV with the supercell's settings. Unless it is said below, a deep level stays put while those edges move, so its depth changes by that edge's shift.", "The level (0/−1) isn't settled: at a charge of 0, the search for a trapped hole found only one that has at most a quarter of its orbital on any one atom, and whose depth this method can't give. Such a carrier can still be a small polaron that one atom shares with its neighbours. By r²SCAN or r²SCAN+rVV10, with the self-interaction taken out, most that we examined had over two thirds of their orbital on seven atoms. It isn't known whether the defect can turn positive.", "At a charge of −1, it has 4 C at 2.14 to 2.21 Å, where Al had 4 C at 2.02 to 2.08 Å.", "These further numbers aren't settled. A state at a charge of 0 isn't counted, since a carrier might trap itself more deeply. If it is counted, then by r²SCAN's own states, at +1, 0 and −1, (0/−1) lies 0.06 eV above the valence-band top. A carrier in a wide orbital is counted from its band edge there, and moves with it from r²SCAN to HSE06. The energy of a hole in a wide orbital depends on the cell. At its one k-point, the perfect crystal's highest filled level lies 0.22 eV below the valence-band top. At a charge of 0 the search for a trapped hole found one that is bound by 0.40 eV, but only 19% of it lies on its leading atom. The distortion that traps the hole costs 0.26 eV, so that its light would peak at 1.91 eV.", "These numbers aren't settled, and are only for information. With the Fermi level at the valence-band top, the formation energy came out at 2.16 eV or less at a charge of 0. A bound isn't a run's energy, but that of the next charge with a weakly bound carrier added.", "With the Fermi level at the valence-band top, the formation energy is 2.56 eV at a charge of +1. By these runs that charge is never stable, and in a larger cell the defect may not keep it.", "With the Fermi level less than 0.25 eV below the conduction-band bottom its energy is below zero, so it would form until it had pushed the Fermi level back.", "Only the nearest neighbours are listed, so longer bonds may be left out. HSE06 often makes so wide a gap too narrow, by a few tenths of an eV or, in the widest, by over 2 eV, so levels may lie further from one edge or both than is given, and one just inside the true gap may be missed. The edges' error also passes into the formation energies of charged states, and of those with a shallow or localised carrier."]}, "run_times": {"this_property": ["Our DFT code, r²SCAN single point (42 atoms, 32 k-points): 20 s on 4 vCPUs (Intel Xeon).", "Our DFT code, HSE06 single point with band energies (42 atoms, 32 k-points, bands at 1 k-point): 2.8 min on 16 vCPUs (Intel Xeon).", "Our DFT code, r²SCAN single point with band energies (42 atoms, 50 k-points, bands at 4 k-points): 18 s on 16 vCPUs (Intel Xeon).", "Our DFT code, r²SCAN DFPT Γ-point phonons, permittivity and Born charges with their ground state (42 atoms, 50 k-points, further k-points of its own for the field's response): 4.0 min on 16 vCPUs (Intel Xeon).", "pydefect, finite-size charge corrections, 13 runs: 3 to 8 s each on 4 vCPUs (AMD EPYC), summing to 65 s.", "Its runs, timed or not, include those on the perfect crystal, and any on an element, but not those behind its hull of competing phases."]}}